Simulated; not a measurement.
{"formula": "K4B10O15(OH)4", "space_group": "C2/c", "property": "electric field gradients and quadrupole couplings", "method": {"name": "r²SCAN", "program": "dft", "known_error": "In our tests on 74 crystals, 83 quadrupole couplings of various elements lay typically 10% from the measured ones, and within 25% four times in five, though small ones can be far off."}, "notes": ["The gradients are for atoms at rest. Vzz is the tensor's principal value of largest size. A coupling is the size of eQVzz/h, for the isotope's tabulated quadrupole moment Q (Stone, IAEA, INDC(NDS)-0833, 2021). A site's number counts its element's sites in the structure's order.", "Our tests had no ²H. Where water or a CH₃, NH₃ or NH₄ group turns, a measured coupling is an average, and can be far smaller.", "The remaining notes are on the crystal's structure and ground state.", "The gap in r²SCAN is typically 20 to 30% too narrow, by our tests."], "caution": "Some of these results are doubtful; see the notes after them.", "values": {"sites": {"K1": {"Vzz_1e21_V_per_m2": 1.32, "asymmetry": 0.34, "isotope": "39K", "quadrupole_coupling_size_MHz": 1.92, "highest_NQR_line_MHz": 0.977}, "K2": {"Vzz_1e21_V_per_m2": 2.45, "asymmetry": 0.92, "isotope": "39K", "quadrupole_coupling_size_MHz": 3.58, "highest_NQR_line_MHz": 2.03}, "H1": {"Vzz_1e21_V_per_m2": 3.51, "asymmetry": 0.08, "isotope": "2H", "quadrupole_coupling_size_MHz": 0.242, "highest_NQR_line_MHz": 0.186}, "H2": {"Vzz_1e21_V_per_m2": 2.92, "asymmetry": 0.09, "isotope": "2H", "quadrupole_coupling_size_MHz": 0.202, "highest_NQR_line_MHz": 0.156}, "B1": {"Vzz_1e21_V_per_m2": -0.39, "asymmetry": 0.67, "Vzz_axis": "at 19° to its shortest bond (to O)", "isotope": "11B", "quadrupole_coupling_size_MHz": 0.384, "highest_NQR_line_MHz": 0.206}, "B2": {"Vzz_1e21_V_per_m2": 2.77, "asymmetry": 0.06, "Vzz_axis": "at 89° to its shortest bond (to O)", "isotope": "11B", "quadrupole_coupling_size_MHz": 2.72, "highest_NQR_line_MHz": 1.36}, "B3": {"Vzz_1e21_V_per_m2": 2.56, "asymmetry": 0.36, "Vzz_axis": "at 87° to its shortest bond (to O)", "isotope": "11B", "quadrupole_coupling_size_MHz": 2.51, "highest_NQR_line_MHz": 1.28}, "B4": {"Vzz_1e21_V_per_m2": 0.51, "asymmetry": 0.74, "Vzz_axis": "at 89° to its shortest bond (to O)", "isotope": "11B", "quadrupole_coupling_size_MHz": 0.503, "highest_NQR_line_MHz": 0.274}, "B5": {"Vzz_1e21_V_per_m2": 2.53, "asymmetry": 0.18, "Vzz_axis": "at 89° to its shortest bond (to O)", "isotope": "11B", "quadrupole_coupling_size_MHz": 2.49, "highest_NQR_line_MHz": 1.25}, "O1": {"Vzz_1e21_V_per_m2": -8.11, "asymmetry": 0.89, "isotope": "17O", "quadrupole_coupling_size_MHz": 5.02, "highest_NQR_line_MHz": 1.35}, "O2": {"Vzz_1e21_V_per_m2": 7.99, "asymmetry": 0.13, "isotope": "17O", "quadrupole_coupling_size_MHz": 4.95, "highest_NQR_line_MHz": 1.48}, "O3": {"Vzz_1e21_V_per_m2": 9.14, "asymmetry": 0.6, "isotope": "17O", "quadrupole_coupling_size_MHz": 5.66, "highest_NQR_line_MHz": 1.6}, "O4": {"Vzz_1e21_V_per_m2": 8.22, "asymmetry": 0.16, "isotope": "17O", "quadrupole_coupling_size_MHz": 5.09, "highest_NQR_line_MHz": 1.52}, "O5": {"Vzz_1e21_V_per_m2": 11.8, "asymmetry": 0.67, "isotope": "17O", "quadrupole_coupling_size_MHz": 7.31, "highest_NQR_line_MHz": 2.04}, "O6": {"Vzz_1e21_V_per_m2": 7.01, "asymmetry": 0.33, "isotope": "17O", "quadrupole_coupling_size_MHz": 4.34, "highest_NQR_line_MHz": 1.27}, "O7": {"Vzz_1e21_V_per_m2": 9.68, "asymmetry": 0.94, "isotope": "17O", "quadrupole_coupling_size_MHz": 5.99, "highest_NQR_line_MHz": 1.6}, "O8": {"Vzz_1e21_V_per_m2": 7.59, "asymmetry": 0.6, "isotope": "17O", "quadrupole_coupling_size_MHz": 4.7, "highest_NQR_line_MHz": 1.33}, "O9": {"Vzz_1e21_V_per_m2": 9.75, "asymmetry": 0.33, "isotope": "17O", "quadrupole_coupling_size_MHz": 6.03, "highest_NQR_line_MHz": 1.77}, "O10": {"Vzz_1e21_V_per_m2": 7.75, "asymmetry": 0.18, "isotope": "17O", "quadrupole_coupling_size_MHz": 4.79, "highest_NQR_line_MHz": 1.43}}}, "structure": {"cell": {"a": 18.021, "b": 6.852, "c": 13.239, "beta": 95.19}, "sites": [["K", "8f", 0.0611, 0.1333, 0.4326], ["K", "8f", 0.2162, 0.3907, 0.347], ["H", "8f", 0.0625, 0.3428, 0.2239], ["H", "8f", 0.1684, 0.0912, 0.8451], ["B", "8f", 0.036, 0.34, 0.83], ["B", "8f", 0.0828, 0.1569, 0.6879], ["B", "8f", 0.109, 0.3909, 0.9977], ["B", "8f", 0.1303, 0.1645, 0.1453], ["B", "8f", 0.2259, 0.4038, 0.0993], ["O", "4e", 0, 0.5392, 0.25], ["O", "8f", 0.019, 0.2063, 0.6299], ["O", "8f", 0.0731, 0.4598, 0.9104], ["O", "8f", 0.0887, 0.2327, 0.0495], ["O", "8f", 0.0939, 0.2267, 0.233], ["O", "8f", 0.0957, 0.2191, 0.7866], ["O", "8f", 0.136, 0.0474, 0.6455], ["O", "8f", 0.1739, 0.4949, 0.0317], ["O", "8f", 0.2049, 0.0123, 0.8883], ["O", "8f", 0.2089, 0.2414, 0.1503]], "relaxed_in": "r²SCAN", "starting_structure": "a measured one from the Crystallography Open Database"}, "ground_state": {"method": "r²SCAN", "program": "dft", "energy_above_hull_meV_per_atom": 0, "magnetic_order": "none"}, "notes_on_the_results": {"notes": ["By Löwdin's projections, B2's p orbital along the axis of Vzz holds 0.50 electrons, and the two across it 0.62 each on average; B3's p orbital along the axis of Vzz holds 0.52 electrons, and the two across it 0.62 each on average; B5's p orbital along the axis of Vzz holds 0.54 electrons, and the two across it 0.61 each on average. These counts move charge from anions to cations, so they compare only between sites with like neighbours, and to about 0.03 electron. In our tests an imbalance of under 0.2 electron followed the gradient poorly.", "Where the asymmetry is near 1, Vzz's sign and axis say little."]}, "run_times": {"this_property": ["r²SCAN single point with electric field gradients (74 atoms, 48 k-points): 26 s on 16 vCPUs (AMD EPYC).", "r²SCAN single point (74 atoms, 48 k-points): 43 s on 16 vCPUs (AMD EPYC).", "Together these used 18 vCPU-minutes."]}}